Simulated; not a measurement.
{"formula": "Mg2NiO3", "space_group": "Immm", "property": "orbital make-up of the electronic states", "method": {"name": "r²SCAN+U (U = 2.4 eV on Ni), with Löwdin's projections of the states", "program": "our DFT code", "known_error": "In our tests on eleven compounds of Cr to Ni, VASP's U, which acts on other orbitals than our DFT code's, gave the d states 1 to 9 points more of the valence edge, in one made the lowest empty state another band's, and moved the d states' centre up by up to 0.4 eV and the anion's p down by up to 0.6 in the five where those were compared, while another choice of orbitals often changes a share by 10 to 60% of itself."}, "notes": ["Our DFT code projects the states on free atoms' orbitals, made orthogonal by Löwdin's method, and our own script averages over energy, so counts and shares are approximate.", "A shell's centre is the mean energy of the middle 80% of its filled states, over all its element's atoms, and its marks are the means around their 10% and 90% points. Its count includes its share of the bonds, so a formally empty shell has one too.", "What a shell has below the lowest energy that is counted, as in the 2s bands of N, O and F, is left out, so its count can be short.", "Energies are from the valence-band top, and states are counted down to −12 eV. A shell may have gaps between its marks, so its centre is a mean and needn't be a level. Weight in a distant band can pull a mark far out, and the centre too.", "The U lowers the filled states of the shell that it acts on and raises the empty ones, so these figures depend on its size.", "The shares of the highest filled and the lowest empty state are means over any states that are degenerate with them. Those within 0.3 eV can differ, since a flatter band nearby can outweigh that state.", "The rest of the states lies in shells that aren't named, such as most elements' outer s, or in no orbital, as between the atoms. Most metals' empty p shells aren't projected on, so their neighbours' counts and shares take in part of that weight.", "The remaining notes are on the crystal's structure and ground state.", "In our tests on oxides of divalent Mn or Ni, the gap in r²SCAN with a U was mostly too narrow, by up to 1.8 eV.", "r²SCAN+U can choose the wrong magnetic order, or give one to a crystal that really has none."], "structure": {"cell": {"a": 2.972, "b": 4.201, "c": 8.881}, "sites": [["Mg", "4i", 0, 0, 0.3348], ["Ni", "2a", 0, 0, 0], ["O", "2d", 0.5, 0, 0.5], ["O", "4j", 0.5, 0, 0.1683]], "relaxed_in": "r²SCAN+U (U = 2.4 eV on Ni)", "starting_structure": "a calculated one from the Open Quantum Materials Database"}, "values": {"filled_shells": {"Ni 3d": {"electrons_per_atom": 8.2, "centre_eV": -2.6, "lower_mark_eV": -5.1, "upper_mark_eV": -0.8}, "O 2p": {"electrons_per_atom": 5.4, "centre_eV": -2.68, "lower_mark_eV": -5.0, "upper_mark_eV": -0.7}}, "shares_within_0.3_eV_of_the_valence_band_top_percent": {"O 2p": 74, "Ni 3d": 24, "the rest": 2}, "shares_within_0.3_eV_of_the_conduction_band_bottom_percent": {"Ni 3d": 83, "O 2p": 13, "the rest": 4}, "shares_of_the_highest_filled_state_percent": {"O 2p": 78, "Ni 3d": 21, "the rest": 1}, "shares_of_the_lowest_empty_state_percent": {"Ni 3d": 80, "O 2p": 10, "the rest": 9}}, "ground_state": {"method": "r²SCAN+U", "program": "our DFT code", "energy_above_hull_meV_per_atom": 3, "magnetic_order": "antiferromagnetic"}, "run_times": {"this_property": ["Our DFT code, r²SCAN+U single point with density of states (12 atoms, 9×9×9 k-mesh, 20×20×20 k-mesh for the density of states, spin-polarised): 73 s on 16 vCPUs (AMD EPYC)."]}}